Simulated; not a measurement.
{"formula": "C17H15NO5", "space_group": "P-1", "property": "refractive index and optical absorption", "method": {"name": "r²SCAN+rVV10 by independent particles, moved to HSE06's gap, without excitons, local fields, phonons or spin–orbit coupling", "program": "dft", "known_error": "In our tests on three crystals of molecules or rare-gas atoms the refractive index was 6 to 9% too high, partly because their relaxed cells are denser than the measured ones."}, "notes": ["Local fields, which are strong in a molecule or a molecular ion, would lower the index most along its bonds, and can halve the birefringence, though they hardly changed a carbonate's.", "The onsets rest on HSE06's gap, which is too narrow in such crystals, and leave out excitons, which lower a real edge and so take back much of that error, or reverse it. In our two tests, that gap lay 0.3 and 0.4 eV above the measured edge of absorption.", "Coordinates of k are in the reciprocal axes of the conventional cell.", "The remaining notes are on the crystal's structure and ground state.", "In a crystal of molecules, the gap in r²SCAN+rVV10 was typically 35 to 45% narrower than by G₀W₀ in our tests."], "structure": {"cell": {"a": 6.784, "b": 10.418, "c": 10.773, "alpha": 68.12, "beta": 78.65, "gamma": 79.24}, "sites": [["C", "2i", 0.0348, 0.3353, 0.009], ["C", "2i", 0.0759, 0.1835, 0.0068], ["C", "2i", 0.1898, 0.3373, 0.2188], ["C", "2i", 0.1888, 0.3847, 0.8773], ["C", "2i", 0.2131, 0.3007, 0.0966], ["C", "2i", 0.2351, 0.5035, 0.3079], ["C", "2i", 0.2303, 0.2327, 0.8749], ["C", "2i", 0.2425, 0.9676, 0.503], ["C", "2i", 0.2403, 0.1946, 0.754], ["C", "2i", 0.2452, 0.0463, 0.5812], ["C", "2i", 0.2513, 0.1486, 0.0937], ["C", "2i", 0.2891, 0.8236, 0.5552], ["C", "2i", 0.2952, 0.9797, 0.712], ["C", "2i", 0.3408, 0.7562, 0.6851], ["C", "2i", 0.3451, 0.8343, 0.7628], ["C", "2i", 0.3649, 0.3506, 0.9639], ["C", "2i", 0.4061, 0.198, 0.9617], ["H", "2i", 0.0395, 0.8831, 0.9773], ["H", "2i", 0.113, 0.6095, 0.9695], ["H", "2i", 0.0761, 0.5084, 0.3524], ["H", "2i", 0.0927, 0.2204, 0.7177], ["H", "2i", 0.1641, 0.4782, 0.7894], ["H", "2i", 0.2003, 0.0184, 0.4028], ["H", "2i", 0.2064, 0.1578, 0.5393], ["H", "2i", 0.2761, 0.0545, 0.1807], ["H", "2i", 0.2848, 0.6062, 0.2683], ["H", "2i", 0.3268, 0.4329, 0.3845], ["H", "2i", 0.3539, 0.2469, 0.6718], ["H", "2i", 0.3735, 0.6439, 0.7242], ["H", "2i", 0.3809, 0.7853, 0.8651], ["H", "2i", 0.4791, 0.4181, 0.9474], ["H", "2i", 0.4456, 0.8581, 0.0579], ["O", "2i", 0.1081, 0.2703, 0.3291], ["O", "2i", 0.2292, 0.803, 0.361], ["O", "2i", 0.263, 0.4569, 0.1944], ["O", "2i", 0.2979, 0.0459, 0.797], ["O", "2i", 0.3049, 0.6136, 0.527], ["N", "2i", 0.2733, 0.7417, 0.4766]], "relaxed_in": "r²SCAN+rVV10", "starting_structure": "a measured one from the Crystallography Open Database"}, "values": {"refractive_index_at_long_wavelengths": 1.76, "electronic_permittivity": 3.11, "refractive_index_at_589_nm": 1.83, "refractive_index_at_589_nm_by_polarisation": {"at 19° from a": 1.59, "at 55° from b": 1.82, "at 33° from c": 2.04}, "birefringence_at_long_wavelengths": 0.346, "birefringence_at_589_nm": 0.453, "abbe_number": 13, "onset_of_direct_absorption_at_1_per_μm_eV": 3.44, "onset_above_band_gap_eV": 0.0, "onset_of_direct_absorption_at_10_per_μm_eV": 3.44, "direct_absorption_at_589_nm_per_μm": 0, "efficiency_of_an_ideal_solar_cell_0.5_μm_thick_by_direct_absorption_percent": 1.5}, "ground_state": {"method": "r²SCAN+rVV10", "program": "dft", "energy_above_hull_meV_per_atom": 440, "magnetic_order": "none"}, "notes_on_the_results": {"notes": ["Every transition is moved up by 0.79 eV, which makes the least direct gap 3.44 eV, as in HSE06. That is also its band gap.", "The transition across r²SCAN+rVV10's least direct gap, at the zone-boundary point k = (0.5, 0.5, 0), is allowed: its Kane energy 2|p|²/m is 1.03 eV, as a mean over polarisations.", "Some polarisation reaches 1 per μm at 3.44 eV, and at 4.25 eV all of them do, a spread of 0.81 eV. The first polarisation lies at 32° from b and the last at 20° from a, 73° apart. In between, the strongest absorption falls back to 1.9 per μm, at 3.72 eV.", "Up to 10 eV, the mean ε₂, smoothed by 0.1 eV, has 5 peaks, of which the lowest in energy and the most prominent are 2.9 at 3.6 eV, 1.9 at 5.6 eV, 1.7 at 6.3 eV and 1.7 at 7.3 eV."]}, "run_times": {"this_property": ["HSE06 single point with band energies (76 atoms, 18 k-points, bands at 6 k-points): 81 s on 32 vCPUs (Intel Xeon).", "r²SCAN+rVV10 single point with independent-particle optics (76 atoms, 24 k-points, 291 bands, k·p interpolation between the k-points): 70 s on 16 vCPUs (Intel Xeon).", "r²SCAN+rVV10 single point with independent-particle optics (76 atoms, 24 k-points, 1 k-point for the optics, 104 empty bands): 46 s on 16 vCPUs (Intel Xeon).", "Together these used 74 vCPU-minutes."]}}